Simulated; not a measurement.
{"formula": "Sr2ZnF6", "space_group": "Cmce", "property": "Seebeck coefficient against doping and temperature", "of": {"carriers": "electrons"}, "method": {"name": "Boltzmann equation at a constant relaxation time, on HSE06's bands with spin–orbit coupling, as our own script fitted them to its levels and r²SCAN's", "program": "The DFT code and BoltzTraP2 26.3.1", "known_error": "In our only tests with gaps over 1 eV in r²SCAN, on three oxides and TiCoSb, whose gaps reach 2.2 eV, it fell short of all 14 measured coefficients, typically by a third."}, "notes": ["BoltzTraP2 interpolated the bands from 190 k-points that symmetry leaves distinct, and misses further points near the edges by about 1 meV.", "Each mass is that of one parabolic band with as many electrons and the same conductivity or Seebeck coefficient.", "The values without an axis are for grains of all orientations side by side.", "While one sign of carrier conducts, the coefficient depends on how the relaxation time changes with energy, and not on its length. The second set of values has scattering in proportion to the density of states, which in doped crystals missed measurements by more, nearly always falling short, and sometimes had the wrong sign.", "The highest power factor is sought among the dopings of 10¹⁷ to 10²¹ per cm³ that give the coefficient the carriers' own sign, and leave the Fermi level within 0.5 eV of the gap.", "Doping only moves the Fermi level in the static crystal's bands, which is crude at 10²¹ per cm³. Phonon drag and polarons are left out, and whether the crystal can be so doped or so heated isn't calculated.", "The remaining notes are on the crystal's structure and ground state.", "The gap of a halide in r²SCAN is typically 25 to 35% too narrow, by our tests."], "structure": {"cell": {"a": 5.466, "b": 15.97, "c": 5.764}, "sites": [["Sr", "8f", 0, 0.1586, 0.4989], ["Zn", "4a", 0, 0, 0], ["F", "8e", 0.25, 0.0414, 0.25], ["F", "8e", 0.25, 0.2428, 0.25], ["F", "8f", 0, 0.1147, 0.8986]], "relaxed_in": "r²SCAN", "starting_structure": "a calculated one from the Alexandria database"}, "values": {"net_doping_per_cm3": [1e+18, 1e+19, 1e+20, 1e+21], "seebeck_coefficient_microvolt_per_K": {"300 K": [-430, -237, -82, -19], "600 K": [-520, -324, -144, -38], "900 K": [-574, -376, -189, -56]}, "seebeck_coefficient_with_scattering_by_density_of_states_microvolt_per_K": {"300 K": [-380, -192, -54, -13], "600 K": [-470, -274, -102, -21], "900 K": [-520, -323, -139, -32]}, "seebeck_coefficient_by_axis_microvolt_per_K": {"a": {"300 K": [-431, -238, -83, -24], "600 K": [-523, -326, -147, -46], "900 K": [-579, -382, -195, -65]}, "b": {"300 K": [-427, -234, -79, 8], "600 K": [-513, -316, -135, 6], "900 K": [-558, -361, -170, 0]}, "c": {"300 K": [-431, -238, -84, -24], "600 K": [-523, -327, -148, -47], "900 K": [-580, -382, -196, -66]}}, "conductivity_over_relaxation_time_1e18_per_ohm_m_s": {"300 K": [0.045, 0.45, 4.4, 32], "600 K": [0.044, 0.44, 4.2, 31], "900 K": [0.042, 0.42, 4.0, 31]}, "conductivity_over_relaxation_time_by_axis_1e18_per_ohm_m_s": {"a": {"300 K": [0.048, 0.48, 4.7, 40], "600 K": [0.047, 0.47, 4.6, 39], "900 K": [0.046, 0.46, 4.5, 39]}, "b": {"300 K": [0.04, 0.4, 3.7, 15], "600 K": [0.037, 0.37, 3.5, 14], "900 K": [0.034, 0.34, 3.2, 14]}, "c": {"300 K": [0.048, 0.48, 4.7, 40], "600 K": [0.047, 0.47, 4.6, 40], "900 K": [0.046, 0.46, 4.5, 40]}}, "fermi_level_above_the_conduction_band_bottom_eV": {"300 K": [-0.06, 0.0, 0.12, 0.5], "600 K": [-0.18, -0.06, 0.1, 0.49], "900 K": [-0.33, -0.14, 0.07, 0.49]}, "conductivity_mass_in_electron_masses": {"300 K": [0.62, 0.62, 0.65, 0.89], "600 K": [0.64, 0.65, 0.67, 0.9], "900 K": [0.67, 0.68, 0.7, 0.91]}, "seebeck_mass_in_electron_masses": {"300 K": [0.61, 0.61, 0.62, 0.65], "600 K": [0.61, 0.62, 0.62, 0.64], "900 K": [0.62, 0.62, 0.63, 0.63]}, "highest_power_factor_over_relaxation_time_1e10_W_per_m_K2_s": {"300 K": 3.2, "600 K": 8.8, "900 K": 15}, "doping_at_that_power_factor_per_cm3": {"300 K": 4e+19, "600 K": 1e+20, "900 K": 2e+20}, "seebeck_coefficient_at_that_power_factor_microvolt_per_K": {"300 K": -130, "600 K": -136, "900 K": -142}, "gap_of_these_bands_eV": 7.24}, "ground_state": {"method": "r²SCAN", "program": "dft", "energy_above_hull_meV_per_atom": 31, "magnetic_order": "none"}, "notes_on_the_results": {"notes": ["The bands are r²SCAN's, corrected by a fit to HSE06's own levels at 38 k-points. Near the edges the fit misses a point that is left out of it by about 3 meV, on average.", "The bands have a gap of 7.24 eV, against a gap of 5.55 eV in r²SCAN with spin–orbit coupling.", "Within 0.3 eV of their bottom, the conduction bands have minima at Γ (one valley)."]}, "run_times": {"this_property": ["r²SCAN+SOC single point with band energies, 6 runs (18 atoms, 36 k-points): from 14 s (bands at 4 k-points) to 99 s (bands at 91 k-points) on 16 vCPUs (Intel Xeon), summing to 4.6 min.", "Gaussian-process model of a hybrid's correction to the bands, 3 runs: 1 s each on 4 vCPUs (AMD EPYC), summing to 3 s.", "HSE06+SOC single point with band energies, 3 runs (18 atoms, 3×3×3 k-mesh, light settings): from 82 s (bands at 9 k-points) to 1.9 min (bands at 12 k-points) on 32 vCPUs (Intel Xeon), summing to 4.9 min.", "BoltzTraP2, band interpolation and Boltzmann transport (18 atoms, 10 bands, 190 irreducible k-points): 5 s on 4 vCPUs (AMD EPYC).", "BoltzTraP2, band interpolation and search for valleys (18 atoms, 10 bands, 190 irreducible k-points): 3 s on 4 vCPUs (AMD EPYC).", "Together these used 3.9 vCPU-hours."]}}